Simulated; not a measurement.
{"formula": "Al2AsP", "space_group": "P-4m2", "property": "point defect", "of": {"defect": "interstitial H"}, "method": {"name": "r²SCAN supercell at one k-point, searched from several starting structures in PBEsol, corrected for its size, and set against HSE06's band edges", "program": "VASP 6.6.1, with our DFT code for the band edges and the permittivity, and pydefect 0.10.1 for the correction", "known_error": "Hydrogen's levels were 0.07 eV from measured ones on average in eight semiconductors; formation energies were 0.5 eV off for Schottky and Frenkel pairs, nearly all in halides, and a like calculation of neutral oxygen vacancies was 0.8 eV off."}, "notes": ["Charges from +1 to −1 were calculated, in a supercell of 48 atoms whose images lie 10.4 Å apart. There, at one mean-value k-point, away from Γ, VASP relaxed eleven defect structures with PBEsol, and then, with r²SCAN, the best at each charge that the defect held. A relaxation stops, often at its first step in the second functional, once it is predicted to gain under 4 meV more in the first or 8 meV in the second, and that gain is counted. One that runs out of steps may have up to 50 meV left. The size correction (after Kumagai and Oba) uses a static permittivity of 9.8 to 9.9 by axis.", "H₂ is taken as no richer than at 1000 K and 1 bar, and all else is at 0 K.", "Only its likeliest places were calculated, so a lower one may have been missed. Only the nearest neighbours are listed, so longer bonds may be left out.", "The remaining notes are on the crystal's structure and ground state.", "The gap in r²SCAN is typically 20 to 30% too narrow, by our tests."], "caution": "Some of these results are doubtful; see the notes after them.", "values": {"host_band_gap_eV": 1.92, "stable_charges": [1, -1], "transition_levels": [{"charges": "+1/-1", "above_valence_band_eV": 1.17, "below_conduction_band_eV": 0.75}], "formation_energy_with_fermi_level_at_valence_band_top_eV": {"+1": 0.9, "-1": 3.24}, "formation_energy_with_fermi_level_in_mid_gap_eV": 1.86, "growth_for_these_energies": {"favours_the_defect": "most", "chemical_potentials_from_elements_at_0_K_eV": {"H": -0.71}, "in_equilibrium_with": ["H₂ gas at 1000 K and 1 bar"]}}, "structure": {"cell": {"a": 3.943, "c": 5.578}, "sites": [["Al", "2g", 0, 0.5, 0.2581], ["As", "1a", 0, 0, 0], ["P", "1c", 0.5, 0.5, 0.5]], "relaxed_in": "r²SCAN", "starting_structure": "a calculated one, made by putting other elements into a structure from the Materials Project or the Crystallography Open Database and relaxing it with the learned potential PET-OMat"}, "ground_state": {"method": "r²SCAN", "program": "our DFT code", "energy_above_hull_meV_per_atom": 7, "magnetic_order": "none"}, "notes_on_the_results": {"notes": ["Aligned by the mean electrostatic potential, HSE06's valence-band top lies 0.28 eV below r²SCAN's, and its conduction-band bottom 0.05 eV above r²SCAN's, whose gap is 1.59 eV with the supercell's settings. Unless it is said below, a deep level stays put while those edges move, so its depth changes by that edge's shift.", "The level (+1/−1) takes more than one electron at once (negative U), and there the charge 0 lies 0.46 eV higher with its electron self-trapped (and its self-interaction taken out).", "At a charge of +1, it has 1 P at 1.44 Å. At a charge of −1, it has 4 Al at 2.13 to 2.20 Å.", "The following capture's numbers are only for information, and aren't settled, since one of its two states is never stable. At a charge of 0 the defect can capture a hole from the valence-band top, which frees 1.63 eV. The atoms then move, by 2.0 amu^½ Å in mass-weighted distance, and give 0.53 eV to phonons, so the emission peaks at 1.10 eV. Of that relaxation, 0.06 eV is the correction for the cell's size, mostly for the ions' polarisation beyond it. The motion and its forces are only those within the cell. By the forces that set off that motion, the phonons' mean energy is 167 meV, and so the Huang–Rhys factor is 3.2. That makes the band 0.70 eV wide at half its height in the cold, and 0.70 eV at 300 K. The two states' parabolas cross 0.58 eV up, which is the classical barrier to capture without light. Any error in HSE06's gap passes into these energies. This capture is at the level (+1/0), 1.63 eV above the valence-band top and 0.29 eV below the conduction-band bottom. That isn't among the levels above, since the state at a charge of 0 misses being stable by 0.46 eV where it comes nearest. In that state the electron traps itself. 41% of its orbital is on one P, with 17% on one Al and 11% on one H nearby. The P's bond to H, of 1.44 Å, lengthens by 0.20 Å, and its 3 bonds to Al, of 2.40 Å, shorten by 0.06 Å.", "With the Fermi level at the valence-band top, the formation energy is 2.53 eV at a charge of 0. By these runs that charge is never stable.", "Another form of this crystal is 3 meV per atom lower, so this one may be unstable to a distortion that this supercell can't hold."]}, "run_times": {"this_property": ["Our DFT code, r²SCAN single point (4 atoms, 96 k-points): 5 s on 4 vCPUs (AMD EPYC).", "Our DFT code, HSE06 single point (4 atoms, 108 k-points): 10 s on 16 vCPUs (AMD EPYC).", "Our DFT code, r²SCAN single point with band energies (4 atoms, 216 k-points, bands at 4 k-points): 6 s on 4 vCPUs (AMD EPYC).", "Our DFT code, r²SCAN DFPT Γ-point phonons, permittivity and Born charges with their ground state (4 atoms, 245 k-points, 700-point k-mesh for the density and further k-points of its own for the field's response): 57 s on 4 vCPUs (AMD EPYC).", "pydefect, finite-size charge corrections, 14 runs: 2 to 3 s each on 4 vCPUs (AMD EPYC), summing to 29 s.", "Its runs, timed or not, include those on the perfect crystal, and any on an element, but not those behind its hull of competing phases."]}}